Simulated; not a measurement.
{"formula": "Mg14NiCoO16", "space_group": "Pmmm", "property": "magnetic ordering temperature, exchange couplings and magnons", "method": {"name": "r²SCAN linear response, with a classical Monte Carlo", "program": "The DFT code and UppASD 6.0.2"}, "notes": ["The spins are turned slightly, with all the electrons free to relax, and the energy is mapped on E = −Σ J e·e over pairs of unit vectors, so a positive J favours parallel spins.", "The magnons are from linear spin-wave theory without anisotropy.", "The response leaves out the U with which the crystal was relaxed.", "The Curie–Weiss temperature is much rougher than an ordering temperature, and can have the wrong sign where couplings compete.", "A coupling's neighbours are the number of such pairs that an atom of its first site has, on average.", "The remaining notes are on the crystal's structure and ground state.", "In our tests on oxides, the gap in r²SCAN with a U missed measured ones by 0.5 eV on average, and was about as often too wide as too narrow.", "r²SCAN+U can choose the wrong magnetic order, or give one to a crystal that really has none."], "caution": "Some of these results are doubtful; see the notes after them.", "values": {"neel_temperature_K": 168, "mean_field_temperature_K": 385, "curie_weiss_temperature_K": -341, "model_keeps_the_order": true, "magnon_bandwidth_meV": 118, "fastest_magnon_speed_km_per_s": 35, "slowest_magnon_speed_km_per_s": 1.1, "mean_spins_with_what_they_induce_μB": {"Ni": 1.89, "Co": 2.9}, "chief_couplings": [{"pair": "Ni–Ni", "distance_Å": 4.21, "neighbours": 2, "spins": "opposed", "J_meV": -28.8}, {"pair": "Ni–Ni", "distance_Å": 8.41, "neighbours": 4, "spins": "parallel", "J_meV": 0.9}, {"pair": "Ni–Ni", "distance_Å": 8.41, "neighbours": 2, "spins": "parallel", "J_meV": 0.0}, {"pair": "Co–Co", "distance_Å": 4.21, "neighbours": 2, "spins": "opposed", "J_meV": -20.5}, {"pair": "Ni–Co", "distance_Å": 4.21, "neighbours": 2, "spins": "opposed", "J_meV": -23.9}, {"pair": "Ni–Co", "distance_Å": 5.95, "neighbours": 4, "spins": "parallel", "J_meV": -0.31}]}, "structure": {"cell": {"a": 4.206, "b": 8.414, "c": 8.41}, "sites": [["Mg", "1a", 0, 0, 0], ["Mg", "1e", 0, 0.5, 0], ["Mg", "2o", 0.5, 0.2499, 0], ["Mg", "2p", 0.5, 0.249, 0.5], ["Mg", "2s", 0.5, 0, 0.2513], ["Mg", "2t", 0.5, 0.5, 0.2504], ["Mg", "4u", 0, 0.2495, 0.2509], ["Ni", "1c", 0, 0, 0.5], ["Co", "1g", 0, 0.5, 0.5], ["O", "1b", 0.5, 0, 0], ["O", "1d", 0.5, 0, 0.5], ["O", "1f", 0.5, 0.5, 0], ["O", "1h", 0.5, 0.5, 0.5], ["O", "2m", 0, 0.2496, 0], ["O", "2n", 0, 0.2481, 0.5], ["O", "2q", 0, 0, 0.249], ["O", "2r", 0, 0.5, 0.2474], ["O", "4v", 0.5, 0.25, 0.2508]], "relaxed_in": "r²SCAN+U (U = 2.4 eV on Ni and 2.3 eV on Co)", "starting_structure": "a calculated one from the Materials Project"}, "ground_state": {"method": "r²SCAN+U", "program": "dft", "energy_above_hull_meV_per_atom": 0, "magnetic_order": "antiferromagnetic"}, "notes_on_the_results": {"notes": ["In this calculation it is an insulator.", "All of one atom's couplings add up to: Ni +107, Co +89.7 meV. In such a sum each counts as positive where it favours this order. The model fades them out between 7 and 14 Å, and each sum is of the faded ones, though the chief couplings are given whole. In the model, parallel spins lie 97 meV per spin above this order, with the structure held.", "In the model this order is stable against every small turn, so no spiral, canting or other order lies lower.", "In one direction its order has next to no stiffness, since its layers or chains are hardly coupled or since couplings cancel, and a lone layer or chain of such spins never quite orders. So the Monte Carlo's figure is only an estimate: the temperature at which the order spreads across the finite sample that was simulated, or across one of its layers. Whether and where the real crystal orders would depend on its anisotropy and on quantum fluctuations, which are left out.", "The response is on a k-mesh of 36 points, with a smearing of 0.05 eV.", "With the same couplings, quantum spins that all had one S would have mean-field and Curie–Weiss temperatures (S + 1)/S times as large as these classical ones. But the model's moments differ in size, and if the real spins do too, no such factor holds.", "For Cr, Mn, Fe and Ni, r²SCAN's couplings are usually too strong (judging by Alaei et al., arXiv:2504.15764). Classical spins order too low, which partly hides that in the temperature."]}, "run_times": {"this_property": ["r²SCAN single point (64 atoms, 36 k-points, spin-polarised, light settings): 2.2 min on 16 vCPUs (AMD EPYC).", "r²SCAN single point with exchange couplings (64 atoms, 36 k-points, spin-polarised): 7.5 min on 16 vCPUs (Intel Xeon).", "UppASD, classical Heisenberg Monte Carlo temperature scan with the model's ground state and spin waves (4 spins and 156 couplings per cell, supercells of some thousands of spins): 4.3 min on 2 vCPUs (AMD EPYC).", "Together these used 2.8 vCPU-hours."]}}